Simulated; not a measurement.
{"property": "adsorption energy", "adsorbate": "Cl2", "adsorbate_name": "chlorine", "adsorbate_formula": "Cl2", "surface": "bare Mo(110)", "series": ["Adsorption of the halogens on bare Mo(110), changing the halogen", "Adsorption of chlorinating gases on bare Mo(110), changing the gas", "Adsorption of Cl2 on the close-packed faces of bare metals, changing the metal", "Adsorption of Cl2 on the metals, nitrides and oxides that meet in selective deposition, changing the surface"], "definition": "The energy of the slab with one adsorbate, less those of the relaxed clean slab and the free adsorbate, so that a negative one means binding. It has no zero-point, thermal or spin–orbit term.", "method": "Plane-wave PAW DFT, with a dipole correction and Gaussian smearing of 0.2 eV, extrapolated to none. r²SCAN+rVV10 relaxed the slabs at a cutoff of 570 eV with a Γ-centred 3×3 mesh. rev-vdW-DF2, vdW-DF2 and RPBE each relaxed the lowest structure and its references again, with no search of its own (so a looser form may be lower in it) and with the slab scaled to its own lattice, at 510 eV (570 for vdW-DF2). The free adsorbate is in a box, at Γ with 0.01 eV of smearing. The DFT code's cutoffs are the middle of a smooth edge, and its single points have its search for lower electronic states. The slab's runs have no spin.", "slab": "The slab was cut from the bulk crystal, with 4 atomic layers. The lowest 2 are held at the bulk's places. Its cell has 64 Mo, and one adsorbate on one side, which is 0.89 per nm².", "search": "The learned potential PET-MAD with D3 and another learned potential proposed poses from 208 starts and 24 further moves. DFT took a few steps in 4 trials, and went on to relax 2. The search was for the whole molecule, and didn't look for its reactions, whose products may lie much lower. Starts were put in contact, so a barrier may lie between the gas and a structure here.", "known_errors": "Against 21 measured energies of atoms, CH₃, CO and NO on late transition metals, most at a higher coverage than ours, r²SCAN+rVV10 failed our check. It missed them by 0.55 eV on average (23% of their mean), always binding too strongly, and changes between like cases by 0.14 eV (38%). The other methods' errors in the energies were 20% in rev-vdW-DF2, 8% in vdW-DF2 and 8% in RPBE. For CO and NO alone r²SCAN+rVV10's error was 51%, and it put CO on another site on 4 of 5 metals where it is measured on top. None of those adsorbates had Cl. Against the RPA on its own structures, on Cu, Ru, Mo and TiN, r²SCAN+rVV10 bound molecules more strongly by 0.42 eV on average (44%, in 38 cases), and atoms and radicals by 0.45 eV (12%, in 17). rev-vdW-DF2 did so by 21% and 13%. In 70 random cases, two searches that were at least as thorough as this one differed by over 0.05 eV in five (by up to 1.2 eV, or about 50%), and in a sixth only one of them found a minimum with the molecule whole. So a lower structure is missed in a few per cent or more. In 25 cases, 1.3 to 2 times the area moved the energy by 0.02 eV on average (1%), and 0.19 at most. On ten metallic faces two more held layers moved CO's and O's energies by 0.06 eV on average (2%), and by 0.13 at most.", "outcome": "No start stayed whole when DFT relaxed it, even one that began with no bond to the surface, so there is no value for the whole adsorbate. The rest is for the lowest product of those starts or of the same at other sites, which needn't be the lowest that there is.", "energy_of_that_product_eV": {"r²SCAN+rVV10": -6.58, "rev-vdW-DF2": -6.07, "vdW-DF2": -5.52, "RPBE": -5.19}, "agreement": "The 4 functionals agree on the sign. They span 1.39 eV, or 21% of r²SCAN+rVV10's value.", "in_r²SCAN+rVV10": {"geometry": {"about": "A bond here is a distance within 0.4 Å of the sum of two covalent radii, or 0.3 Å with H.", "binding": "It is split into 2 × Cl (bonded to the surface's Mo). Within the adsorbate 1 Cl–Cl bond opened.", "bonds_to_the_surface": {"adsorbate Cl to surface Mo": {"ang": [2.5, 2.5, 2.56, 2.56, 2.56, 2.56], "bond_index_ICOBI": [0.33, 0.33, 0.29, 0.29, 0.29, 0.29]}}, "height_of_its_lowest_Cl_over_the_outermost_Mo_ang": 1.92, "largest_move_in_the_slab_but_for_H_ang": {"Mo": 0.1}, "shortest_distance_to_its_periodic_images_ang": 6.63}, "rVV10's_term_within_the_whole_eV": -0.33, "bader_charges_e": {"net_on_the_adsorbate's_atoms": -1.29, "at_its_closest_bonds_before_and_after": {"adsorbate Cl": [0.0, -0.65], "surface Mo": [-0.07, 0.16]}}, "dipole_of_the_free_adsorbate_debye": 0.0, "work_function_clean_and_covered_eV": [4.74, 4.6], "d_band_centre_of_the_clean_site_from_the_fermi_level_eV": {"Mo": -0.22}, "structure": {"about": "In Å, from the slab's nearest atom, with z along the outward normal.", "cell_ang": [[10.891, 0.0, 0.0], [-3.63, 10.268, 0.0], [0.0, 0.0, 24.0]], "adsorbate": ["Cl -1.33 0.92 1.91", "Cl -0.65 -3.41 1.91"], "nearest_atoms_of_the_slab": ["Mo 0.00 0.00 0.00", "Mo -1.98 -2.49 0.00", "Mo -2.82 0.05 0.02", "Mo 0.84 -2.54 0.02", "Mo -0.96 -5.12 0.03", "Mo -1.02 2.63 0.03", "Mo 1.80 -5.17 -0.01", "Mo -3.79 2.68 -0.01", "Mo -3.74 -5.09 -0.03", "Mo 1.75 2.60 -0.03"]}}, "as_the_other_functionals_relaxed_it": {"rev-vdW-DF2": {"lattice_longer_by_percent": 0.1, "bond_from_its_Cl_to_Mo_ang": 2.5}, "vdW-DF2": {"lattice_longer_by_percent": 2.7, "bond_from_its_Cl_to_Mo_ang": 2.58}, "RPBE": {"lattice_longer_by_percent": 1.0, "bond_from_its_Cl_to_Mo_ang": 2.53}}, "orbital_levels_from_the_vacuum_eV": {"about": "An empty level within 1.2 eV of the vacuum is left out.", "r²SCAN+rVV10": {"free_adsorbate": {"highest_filled": -7.58, "lowest_empty": -4.12}}}, "runs_below": "They are those on the slab with its adsorbate, and any that ran out of memory. The references' had like inputs, and are left out with their warnings. The first steps were stopped after six on purpose, which the DFT code can call a failure.", "run_times": ["relaxations with a learned potential, and not DFT (66 atoms): 16 s on one shared H100.", "search for poses with the learned potential PET-MAD-S 1.6.0 and D3 (66 atoms): 313 s on 16 vCPUs (AMD EPYC).", "r²SCAN+rVV10 first steps from several poses in the DFT code (66 atoms): 942 s on 8 vCPUs (AMD EPYC).", "r²SCAN+rVV10 relaxation, 2 runs (66 atoms): 359 to 804 s each on 8 vCPUs (AMD EPYC, Intel Xeon).", "r²SCAN+rVV10 single point (66 atoms): 671 s on 8 vCPUs (AMD EPYC).", "rev-vdW-DF2 relaxation (66 atoms): 230 s on 8 vCPUs (AMD EPYC).", "rev-vdW-DF2 single point (66 atoms): 147 s on 8 vCPUs (AMD EPYC).", "vdW-DF2 relaxation (66 atoms): 354 s on 8 vCPUs (AMD EPYC).", "vdW-DF2 single point (66 atoms): 154 s on 8 vCPUs (AMD EPYC).", "RPBE relaxation (66 atoms): 223 s on 8 vCPUs (AMD EPYC).", "RPBE single point (66 atoms): 111 s on 8 vCPUs (AMD EPYC)."]}